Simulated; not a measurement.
{"formula": "Cu2ZnGeTe4", "space_group": "I-4", "property": "point defect", "of": {"defect": "Gd on Cu's site", "site": ["Cu", "2c", 0, 0.5, 0.25]}, "method": {"name": "r²SCAN+rVV10 supercell at one k-point, searched from several starting structures in PBEsol, corrected for its size, and set against HSE06's band edges, with the 4f electrons of Gd held in the core, as many as Gd³⁺ has, but put in the valence for a final correction to the energy", "program": "VASP 6.6.1, with our DFT code for the band edges and the permittivity, and pydefect 0.10.1 for the correction", "known_error": "This sort of defect wasn't checked systematically, but donors' levels deeper than 0.1 eV were 0.4 eV from measured ones on average, and anion vacancies' 0.6 eV; any level at which the 4f shell of Gd gains or loses an electron is missing, and so is any charge that needs one; formation energies were 0.5 eV off for Schottky and Frenkel pairs, nearly all in halides, and a like calculation of neutral oxygen vacancies was 0.8 eV off; those tests had no host whose gap r²SCAN closes. The correction for Gd's 4f electrons hasn't been checked against measurement."}, "notes": ["Charges from +2 to 0 were calculated, in a supercell of 48 atoms whose images lie 11.2 Å apart. There, at one mean-value k-point, away from Γ, VASP relaxed eleven defect structures with PBEsol, and then, with r²SCAN+rVV10, the best at each charge that the defect held. A relaxation stops, often at its first step in the second functional, once it is predicted to gain under 4 meV more in the first or 8 meV in the second, and that gain is counted. One that runs out of steps may have up to 50 meV left. The size correction (after Kumagai and Oba) uses a static permittivity of 14.5 to 14.8 by axis, from our DFT code's perturbation theory with r²SCAN. That functional gives this crystal a direct gap of only 0.22 eV, so the permittivity is a rough one, from a coarse k-mesh that avoids the points of high symmetry. Of two sites it is on the one that is lowest at a charge of +2, by 0.18 eV in PBEsol. Its other charges were started only there, and on another site its levels may differ.", "The remaining notes are on the crystal's structure and ground state.", "r²SCAN+rVV10 puts Cu's and Ag's filled d levels too high, so such a compound's gap is typically 0.6 to 1.1 eV too narrow, and can close."], "caution": "Some of these results are doubtful; see the notes after them.", "structure": {"cell": {"a": 5.991, "c": 11.923}, "sites": [["Cu", "2a", 0, 0, 0], ["Cu", "2c", 0, 0.5, 0.25], ["Zn", "2b", 0, 0, 0.5], ["Ge", "2d", 0, 0.5, 0.75], ["Te", "8g", 0.239, 0.2491, 0.1236]], "relaxed_in": "r²SCAN+rVV10", "starting_structure": "a calculated one from the Materials Project"}, "values": {"host_band_gap_eV": 0.55, "stable_charges": [2, 0], "further_charges_may_be_stable": true, "transition_levels": [{"charges": "+2/0", "above_valence_band_eV": 0.12, "below_conduction_band_eV": 0.43}], "formation_energy_with_fermi_level_at_valence_band_top_eV": {"+2": 2.07, "0": 2.31}, "formation_energy_with_fermi_level_in_mid_gap_eV": 2.31, "growth_for_these_energies": {"favours_the_defect": "most", "chemical_potentials_from_elements_at_0_K_eV": {"Gd": -3.94, "Cu": -0.13}, "in_equilibrium_with": ["the phases into which the crystal would decompose, in its place", "elemental Ge", "solid ZnTe from the Materials Project", "solid Cu₃GeTe₄ (structure by analogy)", "solid GdTe₃ (structure by analogy)"]}}, "ground_state": {"method": "r²SCAN+rVV10", "program": "our DFT code", "energy_above_hull_meV_per_atom": 11, "magnetic_order": "none"}, "notes_on_the_results": {"notes": ["Aligned by the mean electrostatic potential, HSE06's valence-band top lies 0.38 eV below r²SCAN+rVV10's, and its conduction-band bottom 0.12 eV above r²SCAN+rVV10's, whose gap is 0.05 eV with the supercell's settings. Since its bands meet or nearly do, r²SCAN+rVV10's edges needn't be the same states as HSE06's, so whatever rests on them is rough. Spin–orbit coupling is left out, and may narrow that gap by up to a few tenths of an eV. Unless it is said below, a deep level stays put while those edges move, so its depth changes by that edge's shift.", "The level (+2/0) takes more than one electron at once (negative U), and there the charge +1 lies at most 0.12 eV higher (as 0 with a free hole).", "At a charge of +2, it has 4 Te at 2.90 to 2.95 Å, where Cu had 4 Te at 2.57 Å. At a charge of 0, it has 1 Ge at 2.73 Å, 1 Cu at 2.93 Å, 6 Te at 2.98 to 3.29 Å and 1 Zn at 3.09 Å, where Cu had 4 Te at 2.57 Å, and lies 2.3 Å off the site, and one Te atom has moved 0.7 Å off its site.", "These energies put the crystal 11 meV per atom above its competing phases of other formulas, which is within the functional's error, so it is taken as level with them, which narrows the chemical potentials' range or fixes them.", "The 4f electrons of Gd are held in the core, so any band edge, level or trapping that they would bring is left out. But the competing phases have those electrons in the valence. So VASP repeated the finished supercell that way at a charge of 0, with the atoms held and seven more unpaired electrons, and likewise the ferromagnetic metal. That moved the formation energy by +0.13 eV at 0, which the energies here include. The change at 0 is taken to hold at a charge of +2 too, where Gd's own state is much the same. No run was made at a negative charge, since the search stops where PBEsol shows no level of the defect's own for more electrons, so such a state isn't ruled out. That near the valence-band top, and at so high a charge, (+2/0) may not lie in the gap at all, given the error of the correction for the cell's size.", "The level (+2/0) lies inside r²SCAN's own valence band, and would leave the gap if it moved with that edge to HSE06's. At a charge of 0 it has moved so far that it is really an interstitial beside a vacancy. Only the nearest neighbours are listed, so longer bonds may be left out."]}, "run_times": {"this_property": ["Our DFT code, r²SCAN single point, 2 runs (8 atoms): 10 s (4×4×4 k-mesh) and 24 s (432 k-points) on 4 vCPUs (AMD EPYC).", "Our DFT code, r²SCAN single point with band energies (8 atoms, 200 k-points, bands at 162 k-points): 18 s on 16 vCPUs (AMD EPYC).", "Our DFT code, r²SCAN single point with band energies, 3 runs (8 atoms): from 11 s (5×5×5 k-mesh, bands at 4 k-points) to 15 s (200 k-points, bands at 3 k-points) on 4 vCPUs (AMD EPYC), summing to 41 s.", "Our DFT code, HSE06 single point with band energies, 2 runs (8 atoms, 75 k-points, bands at 3 k-points): 68 to 72 s each on 16 vCPUs (AMD EPYC).", "Our DFT code, HSE06 single point (8 atoms, 75 k-points): 43 s on 16 vCPUs (AMD EPYC).", "Our DFT code, r²SCAN DFPT permittivity and Born charges with their ground state (8 atoms, 4×4×4 k-mesh): 3.2 min on 16 vCPUs (AMD EPYC).", "Our DFT code, r²SCAN DFPT Γ-point phonons with their ground state (8 atoms, 4×4×4 k-mesh): 11 min on 16 vCPUs (AMD EPYC).", "pydefect, finite-size charge corrections, 7 runs: 2 s each on 4 vCPUs (AMD EPYC), summing to 14 s.", "Its runs, timed or not, include those on the perfect crystal, and any on an element, but not those behind its hull of competing phases."]}}